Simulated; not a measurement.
{"formula": "Gd2H2I3Cl", "space_group": "P3m1", "property": "altermagnetism and spin splitting", "method": {"name": "r²SCAN+rVV10", "program": "dft", "known_error": "Its classing of a given order agreed with a second analysis for all 137 antiferromagnets in our tests, so it is as sure as the calculated order and structure."}, "notes": ["These values belong to the calculated collinear order, which may well not be the real one, and another order would have others.", "The values leave out spin–orbit coupling.", "The remaining notes are on the crystal's structure and ground state.", "The gap of a halide in r²SCAN+rVV10 is typically 25 to 35% too narrow, by our tests.", "With spin–orbit coupling a gap in r²SCAN+rVV10 is usually too narrow, so it needn't be nearer the real one than the gap without.", "r²SCAN+rVV10 can choose the wrong magnetic order, or give one to a crystal that really has none."], "values": {"is_altermagnet": false, "largest_spin_moment_within_a_sphere_μB": 6.88}, "structure": {"cell": {"a": 3.967, "c": 14.805}, "sites": [["Gd", "1a", 0, 0, 0], ["Gd", "1a", 0, 0, 0.4732], ["H", "1b", "1/3", "2/3", 0.4765], ["H", "1c", "2/3", "1/3", 0.9998], ["I", "1b", "1/3", "2/3", 0.1444], ["I", "1b", "1/3", "2/3", 0.8553], ["I", "1c", "2/3", "1/3", 0.6189], ["Cl", "1c", "2/3", "1/3", 0.3605]], "relaxed_in": "r²SCAN+rVV10", "starting_structure": "a calculated one from the Open Quantum Materials Database"}, "ground_state": {"method": "r²SCAN+rVV10", "program": "dft", "energy_above_hull_meV_per_atom": 9, "magnetic_order": "antiferromagnetic"}, "notes_on_the_results": {"notes": ["In the calculated order, spins are opposed in 2/3 of the Gd1–Gd1 pairs at 3.97 Å and in 2/3 of the Gd2–Gd2 pairs at 3.97 Å. An element's sites are numbered as they come in the structure. The real crystal's pattern can be another.", "It isn't an altermagnet, since a translation takes one spin's atoms to the other's, which makes the two spins' bands the same at every k-point. None of the orders that were searched is one."]}}